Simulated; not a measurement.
{"formula": "FeNbMo2Se8", "space_group": "Pmm2", "property": "relaxed structure and formation energy", "method": {"name": "r²SCAN+rVV10", "program": "dft", "known_error": "On layered crystals in our tests, it missed measured formation enthalpies by 0.08 eV per atom and volumes by 1.9% on average. Its competing phases and elements may have used any of our builds. Put on one zero, their energies agreed within 0.13 meV per atom in nine of ten, but about one magnetic run in fifty ended in another state."}, "notes": ["A learned potential took the relaxation's first steps, and DFT finished it. No distortion of lower symmetry was looked for, except any that an order of spins or orbitals brings, so the crystal may be unstable against one.", "The hull is built from a list of measured and predicted phases of these elements, in the same method. Most of those were relaxed by a learned potential and then loosely by DFT, which in a few left the potential's cell as it was.", "In our tests the cohesive energies of 22 transition metals missed by 0.4 eV per atom on average, and a compound carries its elements' errors in proportion.", "The states at the Fermi level are averaged over about 0.1 eV.", "A label such as Mo1 counts that element's sites, in the structure's order.", "Our list of phases has no other structure of this formula, so none was compared.", "Without a U, r²SCAN+rVV10 can turn an insulating sulfide or selenide with moments into a metal, as r²SCAN did GaV₄S₈ in our tests, though most such metals had no gap in HSE06 either.", "r²SCAN+rVV10 can give a metal moments that are too large, or that the real one lacks, and can choose the wrong order."], "caution": "Some of these results are doubtful; see the notes after them.", "structure": {"cell": {"a": 3.352, "b": 12.948, "c": 5.73}, "sites": [["Fe", "1a", 0, 0, 0], ["Nb", "1c", 0.5, 0, 0.4944], ["Mo", "1b", 0, 0.5, 0.3216], ["Mo", "1d", 0.5, 0.5, 0.8217], ["Se", "2g", 0, 0.128, 0.3184], ["Se", "2g", 0, 0.3727, 0.9872], ["Se", "2h", 0.5, 0.1192, 0.8472], ["Se", "2h", 0.5, 0.3725, 0.4879]], "relaxed_in": "r²SCAN+rVV10", "before_relaxation": {"source": "a calculated one, made by putting other elements into a structure from the Materials Project or the Crystallography Open Database and relaxing it with the learned potential PET-OMat", "space_group": "Pmm2", "cell": {"a": 3.361, "b": 14.492, "c": 5.718}, "sites": [["Fe", "1a", 0, 0, 0], ["Nb", "1c", 0.5, 0, 0.4855], ["Mo", "1b", 0, 0.5, 0.3083], ["Mo", "1d", 0.5, 0.5, 0.8083], ["Se", "2g", 0, 0.1166, 0.3119], ["Se", "2g", 0, 0.3851, 0.9738], ["Se", "2h", 0.5, 0.1054, 0.8472], ["Se", "2h", 0.5, 0.385, 0.4738]]}}, "values": {"formation_energy_eV_per_atom": -0.668, "energy_above_hull_meV_per_atom": 46, "cohesive_energy_eV_per_atom": 4.44, "band_gap_eV": 0.0, "states_at_fermi_level_per_eV_per_atom": 0.14, "unenhanced_sommerfeld_coefficient_mJ_per_K2_per_mol_of_atoms": 0.33, "density_g_per_cm3": 6.49, "volume_Å3_per_atom": 20.73, "magnetic_order": "ferromagnetic", "kind_of_order_is_decided_in_this_method": false, "net_moment_μB_per_formula_unit": 1.0, "dimensions_of_bonding": 2, "is_polar": true, "nearest_neighbours_Å": {"Fe–Se": 2.44, "Mo–Se": 2.53, "Nb–Se": 2.54}, "neighbours": {"Fe": "6 Se (4 at 2.44 and 2 at 2.47 Å) [FeSe₆ trigonal prism]", "Nb": "6 Se (2 at 2.54 and 4 at 2.56 Å), 4 Fe (2 at 3.29 and 2 at 3.35 Å) and 2 Nb at 3.35 Å [NbSe₆ trigonal prism]", "Mo1 and Mo2": "6 Se at 2.53 to 2.54 Å and 6 Mo at 3.32 to 3.35 Å [MoSe₆ trigonal prism]", "Se1": "1 Fe at 2.47 Å and 2 Nb at 2.56 Å", "Se2 and Se4": "3 Mo at 2.53 to 2.54 Å", "Se3": "2 Fe at 2.44 Å and 1 Nb at 2.54 Å"}, "shortest_distances_of_other_pairs_Å": {"Fe–Fe": 3.35}, "lowest_mixture_of_other_formulas": [{"formula": "MoSe2", "space_group": "R3m", "share_of_atoms": 0.5, "formation_energy_eV_per_atom": -0.754, "structure_is_from": "the Materials Project"}, {"formula": "NbSe3", "space_group": "P2_1/m", "share_of_atoms": 0.25, "formation_energy_eV_per_atom": -0.801, "structure_is_from": "the Materials Project"}, {"formula": "Fe4Se5", "space_group": "P4/n", "share_of_atoms": 0.188, "formation_energy_eV_per_atom": -0.396, "structure_is_from": "our own calculations"}, {"formula": "NbSe2", "space_group": "P6_3/mmc", "share_of_atoms": 0.062, "formation_energy_eV_per_atom": -1.009, "structure_is_from": "the Materials Project"}], "energy_above_that_mixture_meV_per_atom": 46}, "notes_on_the_results": {"notes": ["Through its 6 Se, Fe shares edges with 2 Fe and 4 Nb. Through its 6 Se, Nb shares edges with 4 Fe and 2 Nb. Through its 6 Se, each Mo shares edges with 6 Mo.", "The strongest bonds, judged by their lengths, form layers, and the shortest contact between those is Se–Se at 3.69 Å.", "The formation energy is relative to ferromagnetic bcc Fe, bcc Nb, bcc Mo and trigonal Se.", "The magnetic order is undecided, since the lowest states are too close to rank with confidence.", "It has no gap, as the valence and conduction bands overlap, by at least 0.38 eV."]}, "run_times": {"relaxation_and_ground_state": ["r²SCAN+rVV10 single point, 2 runs (12 atoms): 22 s (140 k-points, light settings) and 27 s (36 k-points, spin-polarised) on 4 vCPUs (AMD EPYC).", "r²SCAN+rVV10 single point, 19 runs (spin-polarised, light settings): from 13 s (12 atoms, 128 k-points) to 65 s (48 atoms, 32 k-points) on 16 vCPUs (AMD EPYC), summing to 9.9 min.", "r²SCAN+rVV10 relaxation, 13 runs (spin-polarised): from 44 s (12 atoms, 160 k-points, 5 steps) to 6.8 min (48 atoms, 48 k-points, 11 steps) on 16 vCPUs (AMD EPYC), summing to 29 min.", "r²SCAN+rVV10 single point, 3 runs (12 atoms, spin-polarised, light settings): from 47 s (112 k-points) to 63 s (120 k-points) on 16 vCPUs (AMD EPYC), summing to 2.8 min.", "r²SCAN+rVV10 single point with band energies, 4 runs (12 atoms, 384 k-points, spin-polarised): from 37 s (bands at 12 k-points) to 45 s (bands at 20 k-points) on 16 vCPUs (AMD EPYC), summing to 2.8 min.", "Together these used 12 vCPU-hours."]}}